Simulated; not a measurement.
{"formula": "TlSnVF6", "space_group": "P1", "property": "orbital make-up of the electronic states", "method": {"name": "r²SCAN+U (U = 1 eV on V), with Löwdin's projections of the states", "program": "our DFT code", "known_error": "In our tests on eleven compounds of Cr to Ni, VASP's U, which acts on other orbitals than our DFT code's, gave the d states 1 to 9 points more of the valence edge, in one made the lowest empty state another band's, and moved the d states' centre up by up to 0.4 eV and the anion's p down by up to 0.6 in the five where those were compared, while another choice of orbitals often changes a share by 10 to 60% of itself."}, "notes": ["Our DFT code projects the states on free atoms' orbitals, made orthogonal by Löwdin's method, and our own script averages over energy, so counts and shares are approximate.", "A shell's centre is the mean energy of the middle 80% of its filled states, over all its element's atoms, and its marks are the means around their 10% and 90% points. Its count includes its share of the bonds, so a formally empty shell has one too.", "What a shell has below the lowest energy that is counted, as in the 2s bands of N, O and F, is left out, so its count can be short.", "Energies are from the valence-band top, and states are counted down to −12 eV, or −17 for Tl 6s and Sn 5s. A shell may have gaps between its marks, so its centre is a mean and needn't be a level. Weight in a distant band can pull a mark far out, and the centre too.", "The U lowers the filled states of the shell that it acts on and raises the empty ones, so these figures depend on its size.", "The shares of the highest filled and the lowest empty state are means over any states that are degenerate with them. Those within 0.3 eV can differ, since a flatter band nearby can outweigh that state.", "The rest of the states lies in shells that aren't named, such as most elements' outer s, or in no orbital, as between the atoms. Most metals' empty p shells aren't projected on, so their neighbours' counts and shares take in part of that weight.", "These states are calculated without spin–orbit coupling, which would split Sn 5p and Tl 6p.", "The remaining notes are on the crystal's structure and ground state.", "In our tests on five chlorides and bromides, the gap in r²SCAN with a U was up to 1.5 eV too narrow. We have tested no fluoride, whose gap may be several eV too narrow.", "r²SCAN+U can choose the wrong magnetic order, or give one to a crystal that really has none."], "caution": "The crystal's structure or ground state is in some doubt; see the notes after the results.", "values": {"filled_shells": {"Tl 6s": {"electrons_per_atom": 1.9, "centre_eV": -3.17, "lower_mark_eV": -6.3, "upper_mark_eV": -2.0}, "Tl 6p": {"electrons_per_atom": 0.4, "centre_eV": -4.66, "lower_mark_eV": -6.1, "upper_mark_eV": -1.9}, "Sn 5s": {"electrons_per_atom": 1.7, "centre_eV": -4.09, "lower_mark_eV": -7.8, "upper_mark_eV": -1.4}, "Sn 5p": {"electrons_per_atom": 0.8, "centre_eV": -4.42, "lower_mark_eV": -6.2, "upper_mark_eV": -1.4}, "V 3d": {"electrons_per_atom": 2.9, "centre_eV": -2.32, "lower_mark_eV": -6.1, "upper_mark_eV": -0.1}, "F 2p": {"electrons_per_atom": 5.6, "centre_eV": -4.76, "lower_mark_eV": -6.2, "upper_mark_eV": -3.4}}, "shares_within_0.3_eV_of_the_valence_band_top_percent": {"V 3d": 78, "F 2p": 18, "Sn 5p": 1, "Sn 5s": 1, "the rest": 1}, "shares_within_0.3_eV_of_the_conduction_band_bottom_percent": {"V 3d": 86, "F 2p": 11, "Sn 5p": 1, "Tl 6p": 1, "the rest": 1}, "shares_of_the_highest_filled_state_percent": {"V 3d": 70, "F 2p": 23, "Sn 5s": 4, "Sn 5p": 1, "the rest": 1}, "shares_of_the_lowest_empty_state_percent": {"V 3d": 86, "F 2p": 9, "Sn 5p": 3, "Tl 6p": 1, "the rest": 1}, "other_spins_edge_below_the_valence_band_top_eV": 1.26, "other_spins_edge_above_the_conduction_band_bottom_eV": 1.22, "top_and_bottom_have_opposite_spins": false}, "structure": {"cell": {"a": 5.052, "b": 5.766, "c": 5.699, "alpha": 116.87, "beta": 89.54, "gamma": 90.41}, "sites": [["Tl", "1a", 0, 0, 0], ["Sn", "1a", 0.4955, 0.3336, 0.6454], ["V", "1a", 0.596, 0.669, 0.3522], ["F", "1a", 0.334, 0.8214, 0.2425], ["F", "1a", 0.4307, 0.7838, 0.6924], ["F", "1a", 0.4137, 0.3285, 0.2529], ["F", "1a", 0.7825, 0.0162, 0.4874], ["F", "1a", 0.7806, 0.5294, 0.0216], ["F", "1a", 0.8263, 0.5013, 0.5147]], "relaxed_in": "r²SCAN+U (U = 1 eV on V)", "starting_structure": "a calculated one from the Alexandria database"}, "ground_state": {"method": "r²SCAN+U", "program": "our DFT code", "energy_above_hull_meV_per_atom": 42, "magnetic_order": "ferromagnetic", "kind_of_order_is_decided_in_this_method": false}, "notes_on_the_results": {"notes": ["The remaining notes are on the crystal's structure and ground state.", "The crystal's relaxation moved far from the starting structure.", "The magnetic order is undecided, since the lowest states are too close to rank with confidence.", "The gap depends on the order: in r²SCAN+U and on the same k-points, another state, with opposed spins and no net moment, has a gap that is 0.06 eV wider.", "The electrons with a U may settle in several states, and this is the lowest that a search found in this cell."]}, "run_times": {"this_property": ["Our DFT code, r²SCAN+U single point with density of states (9 atoms, 5×5×5 k-mesh, 11×11×11 k-mesh for the density of states, spin-polarised): 2.3 min on 16 vCPUs (Intel Xeon)."]}}